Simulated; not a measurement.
{"formula": "Hf6Ga2B", "space_group": "P-62m", "property": "Bader charges", "method": {"name": "r²SCAN, with Bader's analysis of the density", "program": "our DFT code", "known_error": "In our tests on over 100 crystals, our DFT code's and VASP's mean charges of an element differed by 0.01 e in the median, and by about 0.3 e at most, in perchlorates, where our DFT code's match a calculation with all the electrons."}, "notes": ["Sites are numbered by element in the order of the structure's list, and are given only where an element's atoms differ by 0.05 e or more.", "A Bader charge is not an oxidation state: in a salt it's usually smaller, and in an alloy it also counts how the atoms share the space.", "Our own script averages the atoms' charges, and gives any maximum of the density on a bond between two like atoms of a non-metal or metalloid to those atoms.", "Electrons between the atoms, as in an electride, count as an atom's unless the density has a maximum there.", "The values leave out spin–orbit coupling."], "values": {"mean_charges_e": {"Hf": 0.9, "Ga": -1.63, "B": -2.12}, "charges_of_unlike_sites_e": {"Hf1": 0.83, "Hf2": 0.97}, "mean_basin_volumes_Å3": {"Hf": 17.5, "Ga": 22.8, "B": 16.2}}, "structure": {"cell": {"a": 7.474, "c": 3.449}, "sites": [["Hf", "3f", 0.2362, 0, 0], ["Hf", "3g", 0.5983, 0, 0.5], ["Ga", "2c", "1/3", "2/3", 0], ["B", "1b", 0, 0, 0.5]], "relaxed_in": "r²SCAN", "starting_structure": "a calculated one from the Open Quantum Materials Database"}, "ground_state": {"method": "r²SCAN", "program": "our DFT code", "energy_above_hull_meV_per_atom": 27, "magnetic_order": "none"}, "run_times": {"this_property": ["Our DFT code, r²SCAN single point with Bader charges (9 atoms, 686 k-points): 66 s on 4 vCPUs (AMD EPYC)."]}}